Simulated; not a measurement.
{"formula": "Pb2Cu(BO3)2", "space_group": "P2_1/c", "property": "dielectric response", "method": {"name": "r²SCAN finite displacements for the vibrations and the Born charges, by forces and Berry phases, and HSE06 perturbation theory for the electronic permittivity, at 0 K, in its magnetic order", "program": "dft", "known_error": "In our tests of this method on magnetic insulators in which HSE06 gave a value, most of them with a U, the electronic permittivity was typically 5% from the measured one (12 crystals, whose mean errors reached 10%), and the static one typically 7% (15, many measured at room temperature, whose mean errors reached 21%)."}, "notes": ["Perturbation theory here doesn't take r²SCAN with spin, so the electronic permittivity is HSE06's, on the same structure.", "The indices and the reflectance, at normal incidence, hold well below the gap and above the vibrations, and the polarisability is by Clausius and Mossotti's relation. A single permittivity is a mean over directions, and the single index and the reflectance follow from the mean electronic permittivity. The principal indices are listed lowest first, and the birefringence is their spread.", "Tensors have x along a and y in the plane of a and b, and a Born tensor is that of the atom at its site's listed position, with a row for each direction of the field. An element's sites are numbered in the structure's order.", "The listed frequencies are harmonic, at Γ and transverse, with each degenerate set given once. Stability away from Γ wasn't calculated.", "The values leave out spin–orbit coupling.", "The remaining notes are on the crystal's structure and ground state.", "r²SCAN binds monovalent Cu in oxides too weakly against divalent Cu and the metal, by about 0.1 eV for each Cu atom in our test against measurement. So it makes Cu₂O unstable against CuO and Cu, though the real one is stable.", "r²SCAN can choose the wrong magnetic order, or give one to a crystal that really has none."], "caution": "The crystal's structure or ground state is in some doubt; see the notes after the results.", "structure": {"cell": {"a": 5.661, "b": 8.793, "c": 6.187, "beta": 115.07}, "sites": [["Pb", "4e", 0.3077, 0.1081, 0.6636], ["Cu", "2a", 0, 0, 0], ["B", "4e", 0.2343, 0.7485, 0.8426], ["O", "4e", 0.0089, 0.6814, 0.3207], ["O", "4e", 0.2359, 0.5944, 0.7919], ["O", "4e", 0.4703, 0.6777, 0.4139]], "relaxed_in": "r²SCAN", "starting_structure": "a calculated one from the Materials Project"}, "values": {"static_permittivity": 18.0, "electronic_permittivity": 4.28, "ionic_permittivity": 13.7, "refractive_index": 2.07, "principal_refractive_indices": [1.994, 2.081, 2.127], "birefringence": 0.133, "reflectance_below_the_gap": 0.121, "electronic_polarisability_Å3_per_formula_unit": 17.4, "static_permittivity_tensor": [[14.4, 0, -0.7], [0, 18.8, 0], [-0.7, 0, 20.9]], "electronic_permittivity_tensor": [[4.48, 0, 0.15], [0, 4.33, 0], [0.15, 0, 4.02]], "born_charges_e": [{"site": "Pb", "mean": 3.37, "tensor": [[3.52, 0.03, 0.09], [-0.1, 3.23, 0.21], [0.11, 0, 3.36]]}, {"site": "Cu", "mean": 1.87, "tensor": [[1.08, -0.6, 0.26], [-0.68, 2.29, -0.06], [0.02, -0.13, 2.24]]}, {"site": "B", "mean": 2.09, "tensor": [[3.08, -0.22, 0.48], [-0.61, 2.56, 0.31], [0.51, 0.63, 0.63]]}, {"site": "O1", "mean": -2.01, "tensor": [[-2.5, -0.17, -0.13], [-0.42, -2.05, 0.07], [-0.11, -0.02, -1.48]]}, {"site": "O2", "mean": -2.1, "tensor": [[-2.28, -0.02, -0.21], [-0.07, -2.5, -0.21], [-0.08, -0.38, -1.51]]}, {"site": "O3", "mean": -2.29, "tensor": [[-2.36, -0.01, -0.37], [-0.17, -2.39, 0.47], [-0.43, 0.6, -2.12]]}], "infrared_active_frequencies_cm-1": [61, 71, 84, 92, 97, 109, 136, 145, 176, 183, 202, 224, 229, 249, 258, 284, 289, 348, 356, 398, 400, 588, 594, 613, 618, 701, 747, 918, 926, 1184, 1190, 1250, 1257], "permittivity_that_each_adds": [0.92, 0.0, 3.08, 1.69, 0.26, 2.28, 1.12, 0.17, 0.67, 0.0, 0.44, 0.87, 0.23, 0.36, 0.13, 0.21, 0.03, 0.2, 0.25, 0.12, 0.07, 0.04, 0.01, 0.0, 0.06, 0.07, 0.01, 0.0, 0.0, 0.17, 0.04, 0.03, 0.22], "other_optical_frequencies_cm-1": [54, 65, 67, 79, 80, 87, 125, 172, 189, 191, 206, 217, 241, 251, 289, 321, 354, 386, 577, 578, 589, 620, 696, 747, 905, 927, 1183, 1227, 1266, 1299], "highest_polar_longitudinal_frequency_cm-1": 1354}, "ground_state": {"method": "r²SCAN", "program": "dft", "energy_above_hull_meV_per_atom": 5, "magnetic_order": "ferromagnetic", "kind_of_order_is_decided_in_this_method": false}, "notes_on_the_results": {"notes": ["Of the 13.7 that the ions add to the mean permittivity, 3.08 comes from the vibration at 84 cm⁻¹ (kinetic energy 61% Pb, 22% O and 12% Cu), 2.28 from that at 109 cm⁻¹ (37% O, 32% Pb and 24% Cu) and 1.69 from that at 92 cm⁻¹ (59% Pb, 19% Cu and 18% O). The lowest vibration that adds 0.1 or more is at 61 cm⁻¹ (93% Pb), and adds 0.92. The polar vibrations' mean frequency, weighted by what each adds and taken over inverse squares, is 105 cm⁻¹.", "The lowest optical vibration's kinetic energy is 96% Pb, and the highest one's 73% B and 27% O.", "The structure's symmetry forbids piezoelectricity.", "For comparison, the crystal was relaxed again and calculated wholly in PBEsol, with a U of 7 eV on Cu. Its volume there is 1.4% smaller. Its gap on the k-mesh is then 1.62 eV. That gives a mean electronic permittivity of 5.15 and a static one of 19.3, with the lowest vibration at 55 cm⁻¹. That relaxation, and any run in PBEsol with phonons or Berry phases, count in this record's times, but not in its values.", "The remaining notes are on the crystal's structure and ground state.", "The magnetic order is undecided, since the lowest states are too close to rank with confidence.", "The gap depends on the order: in r²SCAN and on the same k-points, another state, with opposed spins and no net moment, has a gap that is 0.26 eV wider.", "Without a U, the gap in r²SCAN of a compound with moments on an open d shell can be several times too narrow."]}, "run_times": {"this_property": ["r²SCAN finite-difference Γ-point phonons with their ground state (22 atoms, 60 k-points, spin-polarised): 6.3 min on 16 vCPUs (AMD EPYC).", "r²SCAN single point with Berry-phase polarisation, 34 runs (22 atoms, 100 k-points, spin-polarised): 15 to 32 s each on 16 vCPUs, summing to 14 min.", "HSE06 single point (22 atoms, 20 k-points, spin-polarised): 31 s on 16 vCPUs (Intel Xeon).", "HSE06 DFPT permittivity and Born charges with their ground state (22 atoms, 20 k-points, further k-points of its own for the field's response, spin-polarised): 6.1 min on 32 vCPUs (AMD EPYC).", "PBEsol+U single point, 4 runs (22 atoms, spin-polarised): from 8 s (24 k-points, light settings) to 13 s (40 k-points) on 4 vCPUs (AMD EPYC), summing to 44 s.", "PBEsol+U search for the lowest filling of the orbitals, 2 runs (22 atoms, 12 k-points, spin-polarised, light settings): 10 to 27 s each on 4 vCPUs (AMD EPYC).", "PBEsol+U relaxation, 2 runs (22 atoms, spin-polarised): 20 s (40 k-points, 10 steps) and 69 s (144 k-points, 2 steps) on 16 vCPUs.", "PBEsol+U single point with band energies, 3 runs (22 atoms, 144 k-points, spin-polarised): from 22 s (bands at 96 k-points) to 22 s (bands at 44 k-points) on 16 vCPUs (AMD EPYC), summing to 66 s.", "PBEsol+U DFPT Γ-point phonons, permittivity and Born charges with their ground state (22 atoms, 60 k-points, further k-points of its own for the field's response, spin-polarised): 2.3 min on 16 vCPUs (AMD EPYC).", "Together these used 10 vCPU-hours."]}}